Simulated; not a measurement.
{"formula": "ScMgZrCu", "space_group": "P4mm", "property": "optical response and colour of a metal", "method": {"name": "r²SCAN", "program": "dft", "known_error": "In our tests on 21 metals, its reflectance near 633 nm missed the measured one by 4 percentage points in the median, but by 19 to 28 in copper, TiN and AuAl₂, and in an earlier test by 38 in VN."}, "notes": ["The spectrum is that of independent particles, without local fields or spin–orbit coupling. The free electrons' damping isn't calculated, but taken as 0.1 eV. The transitions between bands are smeared by 0.1 eV, and their lifetimes, which would smooth peaks and dips, are left out.", "A reflectance is a flat surface's at normal incidence, and the colour is that of its mirror reflection in daylight. They and ε are means over polarisations. The film is free-standing and has that mean ε, and the sunlight is AM1.5G. The sphere is far smaller than the wavelength, and a value for a range is a mean over photon energy. The dip is the lowest clear local minimum from 390 to 750 nm, and its place is only rough.", "r²SCAN puts the filled d bands of Cu too high, so any transitions from them begin too low, in a true metal by some tenths of an eV. These are the figures of the magnetic order that is given, and can change much with that order. The plasma energy and colour can be far off if the moments are false.", "The lowest plasmon is taken as the first energy at which ε₁ rises through zero with an ε₂ under 2, or under 5 if that zero is sharp. The strongest peak of energy loss can lie far higher. Over 8 eV ε₁ often grazes zero, so the plasmon can be many eV wide, and another zero could have counted. Its energy hasn't been tested against measurement."], "caution": "The crystal's structure or ground state is in some doubt; see the notes after the results.", "values": {"unscreened_plasma_energy_of_free_electrons_eV": 3.9, "least_unscreened_plasma_energy_over_polarisations_eV": 3.2, "polarisation_of_plasmon_and_onset": "across c", "lowest_plasmon_eV": 13.94, "interband_onset_eV": null, "reflectance_percent": {"450 nm": 61, "550 nm": 59, "633 nm": 64, "650 nm": 65}, "permittivity_at_633_nm": {"ε1": -8.5, "ε2": 19}, "dip_in_reflectance": {"wavelength_nm": 500, "reflectance_percent": 57}, "interband_ε2": {"0.5 eV": 71, "0.75 eV": 38, "1 eV": 41, "1.25 eV": 30, "1.5 eV": 29, "2 eV": 18, "3 eV": 9.5, "5 eV": 5.4}, "plasmonic_quality_−ε1/ε2_at_633_nm": 0.44, "colour_CIELAB": {"L*": 81, "a*": 3, "b*": -1, "C*": 4}, "sunlight_absorbed_by_an_opaque_piece_percent": 37, "daylight_through_a_10_nm_film_percent": 25, "width_of_hyperbolic_range_eV": 0.0, "absorption_of_a_small_sphere_in_water_um2_per_um3": {"400 to 700 nm": 18, "700 to 1350 nm": 4.6}, "mean_interband_ε2_from_800_to_2500_nm": 39}, "structure": {"cell": {"a": 3.118, "c": 8.118}, "sites": [["Sc", "1a", 0, 0, 0], ["Mg", "1a", 0, 0, 0.4138], ["Zr", "1b", 0.5, 0.5, 0.7162], ["Cu", "1b", 0.5, 0.5, 0.2095]], "relaxed_in": "r²SCAN", "starting_structure": "a calculated one from the Alexandria database"}, "ground_state": {"method": "r²SCAN", "program": "dft", "energy_above_hull_meV_per_atom": 90, "magnetic_order": "ferromagnetic", "kind_of_order_is_decided_in_this_method": false}, "notes_on_the_results": {"notes": ["The free electrons' plasma energy is 3.90 eV (4.2 across c and 3.2 along c). The plasmon is given for light polarised across c, where the crystal conducts best. That polarisation's ε₁ first rises through zero at 1.38 eV, but with an ε₂ of 30 that is too damped to count as a plasmon. The lowest zero that is sharp, or has little loss, is the plasmon at 13.94 eV. By axis, the lowest plasmons are: none under 8 eV (a zero at 1.38 eV is too damped) across c and 3.27 eV along c.", "Up to 8 eV, the mean ε₂ of the transitions between bands has local peaks of 12 at 3.6 eV and 5.9 at 6.3 eV. For light polarised across c, the ε₂ of the transitions between bands is already over 1 at 0.3 eV, the lowest energy that is looked at, so no onset is given. A clear window, in which it stays under 1 just above the plasmon, is looked for only where the plasmon lies under 5 eV.", "At 633 nm, depending on the polarisation, it reflects 66% across c and 60% along c, a contrast of 6 points.", "Between 0.5 and 5 eV, a small sphere of it in water absorbs with its most prominent peak at 3.13 eV, where its cross-section for each volume is 46 μm² per μm³ and ε is −2.7 + 4.6i for the polarisation that absorbs most. By 5 eV that cross-section has risen further, to 103. The sphere's plasmon needs ε₁ near −3.5 and a small ε₂.", "From 3.27 eV to 3.62 eV, ε₁ is negative for one polarisation and positive for another, and that is the widest of several such stretches. But to count as hyperbolic it has to be larger in size than ε₂ in both, and no such range is 0.05 eV wide. Within that stretch it comes nearest at 3.33 eV, where ε is −2.5 + 10i across c and 1.3 + 5.2i along c.", "The remaining notes are on the crystal's structure and ground state.", "The magnetic order is undecided, since the lowest states are too close to rank with confidence. DFT often gives a metal weak moments that the real one lacks, so this one's may not be real."]}, "run_times": {"this_property": ["r²SCAN single point with independent-particle optics (4 atoms, 2,700 k-points, 1,350-point k-mesh for the optics, 61 bands, k·p interpolation between the k-points, spin-polarised): 3.0 min on 4 vCPUs (AMD EPYC)."]}}